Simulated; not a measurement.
{"formula": "Cu3Ru4O12", "space_group": "Im-3", "property": "magnetic ordering temperature, exchange couplings and magnons", "method": {"name": "r²SCAN linear response, with a classical Monte Carlo", "program": "The DFT code and UppASD 6.0.2"}, "notes": ["These values belong to the calculated collinear order, which may well not be the real one, and another order would have others.", "The spins are turned slightly, with all the electrons free to relax, and the energy is mapped on E = −Σ J e·e over pairs of unit vectors, so a positive J favours parallel spins.", "The response leaves out the U with which the crystal was relaxed.", "The Curie–Weiss temperature is much rougher than an ordering temperature, and can have the wrong sign where couplings compete.", "A coupling's neighbours are the number of such pairs that an atom of its first site has, on average.", "The remaining notes are on the crystal's structure and ground state.", "r²SCAN+U can choose the wrong magnetic order, or give one to a crystal that really has none."], "caution": "Some of these results are doubtful; see the notes after them.", "structure": {"cell": {"a": 7.357}, "sites": [["Cu", "6b", 0, 0.5, 0.5], ["Ru", "8c", 0.25, 0.25, 0.25], ["O", "24g", 0, 0.1811, 0.3134]], "relaxed_in": "r²SCAN+U (U = 3 eV on Cu)", "starting_structure": "a calculated one from the Alexandria database"}, "values": {"curie_temperature_K": 216, "mean_field_temperature_K": 350, "curie_weiss_temperature_K": -157, "model_keeps_the_order": true, "magnon_bandwidth_meV": 488, "mean_spins_with_what_they_induce_μB": {"Cu": 0.48, "Ru": 2.11}, "chief_couplings": [{"pair": "Cu–Ru", "distance_Å": 3.19, "neighbours": 8, "spins": "opposed", "J_meV": -12.6}, {"pair": "Cu–Ru", "distance_Å": 6.1, "neighbours": 8, "spins": "opposed", "J_meV": -0.37}, {"pair": "Cu–Ru", "distance_Å": 6.1, "neighbours": 8, "spins": "opposed", "J_meV": -0.18}, {"pair": "Cu–Ru", "distance_Å": 6.1, "neighbours": 8, "spins": "opposed", "J_meV": 0.11}, {"pair": "Cu–Cu", "distance_Å": 3.68, "neighbours": 4, "spins": "parallel", "J_meV": -0.6}, {"pair": "Cu–Cu", "distance_Å": 7.36, "neighbours": 2, "spins": "parallel", "J_meV": 2.5}, {"pair": "Cu–Cu", "distance_Å": 7.36, "neighbours": 4, "spins": "parallel", "J_meV": -0.1}, {"pair": "Ru–Ru", "distance_Å": 3.68, "neighbours": 6, "spins": "parallel", "J_meV": 8.2}, {"pair": "Ru–Ru", "distance_Å": 5.2, "neighbours": 6, "spins": "parallel", "J_meV": -1.7}, {"pair": "Ru–Ru", "distance_Å": 5.2, "neighbours": 6, "spins": "parallel", "J_meV": 0.5}, {"pair": "Ru–Ru", "distance_Å": 6.37, "neighbours": 6, "spins": "parallel", "J_meV": -1.4}, {"pair": "Ru–Ru", "distance_Å": 6.37, "neighbours": 2, "spins": "parallel", "J_meV": -0.3}, {"pair": "Ru–Ru", "distance_Å": 7.36, "neighbours": 6, "spins": "parallel", "J_meV": -9.1}]}, "ground_state": {"method": "r²SCAN+U", "program": "dft", "energy_above_hull_meV_per_atom": 0, "magnetic_order": "ferrimagnetic"}, "notes_on_the_results": {"notes": ["An oxide or a halide without a gap is often a false metal, whose couplings can be far from the real crystal's.", "In this calculation it is a metal. The moment on O (0.19 μB) counts as induced, and not as a spin. Induced moments are by Hirshfeld's partitioning.", "All of one atom's couplings add up to: Cu +111, Ru +71.6 meV. In such a sum each counts as positive where it favours this order. The model fades them out between 12 and 24 Å, and each sum is of the faded ones, though the chief couplings are given whole. In the model, parallel spins lie 90 meV per spin above this order, with the structure held.", "In the model this order is stable against every small turn, so no spiral, canting or other order lies lower.", "Pairs with the small moments of Cu carry 53% of the couplings. Such moments change their size as they turn, which the model leaves out, so the temperatures are rough. Couplings that oppose this order cancel 37% of those that favour it. The Monte Carlo's figure is sensitive to errors in that share. In a ferrimagnet the Curie–Weiss temperature describes only the susceptibility far above the transition, and says little about the transition itself.", "The magnons are from linear spin-wave theory without anisotropy, and the stiffness D of ħω = Dq² is 147 meV Å². That is an exchange stiffness A of 2.1 pJ/m. But the long waves depend too much on distant couplings for that to be given as a value. The higher magnons would be broadened by the electrons' spin flips.", "The response is on a k-mesh of 512 points, with a smearing of 0.1 eV.", "A metal's distant couplings converge slowly. In our test on 142 metals of up to 16 atoms, by the force theorem, a k-mesh 1.5 times as fine, with the couplings faded out by 36 Å, changed the mean-field temperature by a median 1%. It changed those stiffnesses and magnon speeds that we would give as values by a median 3%, and one in ten by over 14%, and it reversed the order's stability against small turns in 9 of the metals.", "The remaining notes are on the crystal's structure and ground state.", "The crystal comes out as a metal with its U, which suits insulators: a U favours moments, and an order of charges or orbitals that would open a gap can be missed.", "The ground state leaves out spin–orbit coupling, which is strong on Ru, and can change or remove the moments, and with them the order and any gap."]}, "run_times": {"this_property": ["r²SCAN single point (19 atoms, 5×5×5 k-mesh, spin-polarised, light settings): 12 s on 4 vCPUs (AMD EPYC).", "r²SCAN single point with exchange couplings (19 atoms, 8×8×8 k-mesh, spin-polarised): 19 min on 8 vCPUs (Intel Xeon).", "UppASD, classical Heisenberg Monte Carlo temperature scan with the model's ground state and spin waves (7 spins and 6,969 couplings per cell, supercells of some thousands of spins): 4.9 min on 4 vCPUs (AMD EPYC).", "Together these used 2.8 vCPU-hours."]}}